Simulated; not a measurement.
{"step": "H in the O vacancy + H on a nearby anion → the vacancy + H₂, in a cell of charge +2", "site": "a vacancy of O", "place": "0.4 Å into the amorphous SiO₂ from interface 1, amorphous InGaZnO₄ under amorphous SiO₂", "stack": "amorphous SiO₂ on amorphous InGaZnO₄ (model 2)", "series": ["the reactions of one O vacancy (at O241, a vacancy of O) in a stack of amorphous SiO₂ on amorphous InGaZnO₄ (model 2), by the reagent", "the step H in the O vacancy + H on a nearby anion → the vacancy + H₂, in a cell of charge +2, at the O vacancy of amorphous SiO₂ in a stack of amorphous SiO₂ on amorphous InGaZnO₄ (model 2), by its depth at interface 1, amorphous InGaZnO₄ under amorphous SiO₂"], "model": "The clean cell has 245 atoms and is 11.0 × 11.0 Å in the plane. It repeats 14 Å of amorphous InGaZnO₄ and 13 Å of amorphous SiO₂, with no vacuum. The periodic stack has 14 Å of amorphous InGaZnO₄ and 13 Å of amorphous SiO₂, with two abrupt interfaces and no hydrogen. Both glasses were melted and quenched together, with walls to keep their cations from mixing, on the learned potential NEP89, and then annealed on the learned potential PET-MAD, while a restraint kept the layers from polarising along the normal. This one was chosen from 8 that r²SCAN relaxed, by their energies, gaps, built-in fields and odd coordinations. r²SCAN aged it by keeping whichever of 280 local disturbances lowered it, and relaxed its atoms and its period at a fixed area. It is one model of many possible local structures.", "method": "Plane-wave PAW DFT in our DFT code, with waves that fade out about a cutoff of 510 eV and end at 561, the one k-point (¼, ¼, ¼) and 0.01 eV of Gaussian smearing. A model of springs sketched routes for this step, with its possible partners and the sides from which they meet. A learned potential followed those, and proposed 4 routes. The meta-GGA r²SCAN took a single point at each one's top, and relaxed the ends of the lowest 1, with all atoms free in a fixed lattice. It ran a climbing-image nudged elastic band of five inner images on 1 of them. The screened hybrid HSE06 then relaxed that route's ends and band again. The values in the double range-separated hybrid HISS are single points on HSE06's structures. A charge's periodic images are removed by this study's own solution of Komsa and Pasquarello's model for layered dielectrics. A band edge is the bulk's in the same functional, lined up by the potential in its layer. Every functional's start, top and end were solved with a search for lower electronic states. This is one step at one site of one model, and another mechanism can be lower. The energies have no vibrations, tunnelling or temperature.", "known_errors": "Against 10 measured activation energies of H₂'s reaction with dangling bonds and of the H's loss, with zero-point terms, HSE06 was 0.35 eV off on average (16% of their size). That missed our marks, but beat predicting no change between like cases. The others' mean misses were: HISS 0.36 eV (17%), r²SCAN 0.39 eV (18%). At the Si and Ge of a channel, its barriers counted from H₂ in the gas were on average 0.33 eV too low (21%), and its energies to free an H atom 0.48 eV too high (18%). Some of the measured barriers count from H₂ dissolved in the oxide, which could move that first error by 0.1 eV (6%) either way. Those are all in Si, SiGe, SiC or SiO₂, and no other material's, passivant's or step's energy was checked. In 162 cases drawn at random, a wider search from another seed found a top over 0.1 eV lower in r²SCAN for 11, by up to 1.05 eV (65% of its barrier). In 124 cases, VASP's r²SCAN barrier on the same structures differed by 0.01 eV on average (0.9%).", "notes": ["In r²SCAN the end lies under 0.03 eV below the top, and so is hardly a minimum.", "In HSE06 the top's final energy lies 0.03 eV under an end's, which stands for it.", "In r²SCAN the top's final energy lies 0.02 eV under an end's, which stands for it."], "conventions": "The reaction energy is the end's less the start's. Each is this route's own local minimum, with the reactants or the products side by side, and their lowest form can lie well under it. Atoms keep their numbers in the clean stack, but for added ones and the site's own H, which follow those, and z runs across the layers. Each near atom is given in one periodic image, so a bond may cross the cell's edge. An IAO charge is an atom's charge in our DFT code's intrinsic atomic orbitals. This thin cell's gap is wider than the bulk's, so it can hold a carrier on atoms that it would leave in a thick layer.", "bonds_in_HSE06": {"broken": ["In33–H246", "O78–H247", "Si144–H246"], "formed": ["H246–H247"]}, "barrier_eV": {"HSE06": 1.91, "HISS": 1.96, "r²SCAN": 1.82}, "reverse_barrier_eV": {"HSE06": 0.0, "HISS": 0.01, "r²SCAN": 0.0}, "reaction_energy_eV": {"HSE06": 1.91, "HISS": 1.95, "r²SCAN": 1.82}, "agreement_of_the_functionals": {"spread_of_the_barrier": "0.14 eV, or 7% of HSE06's barrier", "all_give_the_reaction_energy_one_sign": true}, "paths": {"HSE06": {"distance_along_it_angstrom": [0.0, 0.93, 1.97, 2.86, 3.69, 4.46, 5.36], "uncorrected_energy_eV": [0.0, 0.06, 0.23, 0.5, 1.8, 1.77, 1.76], "lengths_angstrom": {"In28–H246": [5.18, 5.04, 4.75, 4.34, 4.2, 4.18, 4.36], "In33–H246": [2.14, 2.27, 2.53, 2.95, 2.97, 3.0, 2.83], "O78–H247": [0.97, 0.97, 0.97, 0.99, 1.85, 2.37, 2.49], "Si144–H246": [1.53, 1.52, 1.51, 1.51, 1.87, 2.16, 2.33], "H246–H247": [2.08, 1.96, 1.79, 1.42, 0.8, 0.77, 0.76]}}, "r²SCAN": {"distance_along_it_angstrom": [0.0, 1.12, 2.21, 3.32, 4.41, 5.52, 5.98], "uncorrected_energy_eV": [0.0, 0.1, 0.21, 0.99, 1.63, 1.67, 1.66], "lengths_angstrom": {"In28–H246": [5.19, 5.02, 4.73, 4.26, 4.12, 4.27, 4.37], "In33–H246": [2.13, 2.28, 2.53, 2.98, 3.03, 2.88, 2.76], "O78–H247": [0.97, 0.97, 0.97, 1.17, 2.35, 2.45, 2.53], "Si144–H246": [1.53, 1.53, 1.52, 1.59, 2.13, 2.33, 2.49], "H246–H247": [2.1, 1.96, 1.78, 1.11, 0.77, 0.76, 0.76]}}}, "hydrogen's_vibrations_in_r²SCAN": {"moving_atoms_with_all_others_held": ["H246", "H247"], "harmonic_modes_per_cm": {"start": [788, 867, 971, 1004, 1942, 3530], "top": [250, 310, 443, 493, 676, 4134], "end": [216, 276, 435, 479, 626, 4176]}, "note": "The top's unstable mode needs atoms that are held here, so it isn't among these, and the top's zero-point term keeps a mode too many.", "zero_point_energy_to_add_eV": {"barrier": {"H": -0.173, "D": -0.123}, "reverse_barrier": {"H": 0.006, "D": 0.004}, "reaction_energy": {"H": -0.179, "D": -0.127}}}, "rates": {"about": "Estimates as (kT/h) exp(−barrier/kT), with any zero-point term above, and with no entropy or tunnelling. They are for atoms that already lie as at that end, so the supply of a reactant isn't in them. A barrier under 0.15 eV has none, nor has a path with no top between its ends, or an end that is held or that lies over a dip. The isotope ratio is from the harmonic partition functions of the modes above. An error of 0.1 eV is a factor of 18 at 125 °C, and of 6 at 400 °C.", "forward at 125 °C": {"log10_per_second": {"HSE06": -9.1, "HISS": -9.7, "r²SCAN": -7.9}, "spread_in_decades": 1.8, "rate_over_that_with_D_for_every_moving_H": 2.4}, "forward at 400 °C": {"log10_per_second": {"HSE06": 0.1, "HISS": -0.2, "r²SCAN": 0.8}, "spread_in_decades": 1.0, "rate_over_that_with_D_for_every_moving_H": 1.4}}, "electrons_in_HSE06": {"gap of amorphous InGaZnO₄, eV": 2.62, "start": {"iao_charges": {"H246": -0.25, "H247": 0.38, "Si144": 1.67, "In28": 1.29, "In33": 1.25, "O78": -0.72}}, "top": {"iao_charges": {"H246": 0.01, "H247": 0.12, "Si144": 1.83, "In28": 1.28, "In33": 1.27, "O78": -0.81}, "localised orbitals over the valence edge of amorphous InGaZnO₄": [{"eV": 4.25, "spin": "both", "filling": 0.0, "largest_shares": {"In33": 0.11, "O79": 0.04, "O106": 0.04, "O186": 0.03}}]}, "end": {"iao_charges": {"H246": 0.04, "H247": 0.04, "Si144": 1.88, "In28": 1.28, "In33": 1.27, "O78": -0.82}, "localised orbitals over the valence edge of amorphous InGaZnO₄": [{"eV": 4.19, "spin": "both", "filling": 0.0, "largest_shares": {"In33": 0.14, "O79": 0.05, "O78": 0.04, "O106": 0.04}}]}}, "ends_in_HSE06": {"start": [{"atom": "H246", "bonds_angstrom": {"Si144": 1.53, "In33": 2.14}, "bond_angles_degrees": [137.1]}, {"atom": "H247", "bonds_angstrom": {"O78": 0.969}}, {"atom": "Si144", "bonds_angstrom": {"H246": 1.53, "O195": 1.587, "O243": 1.602, "O184": 1.608}, "bond_angles_degrees": [104.6, 104.7, 105.3, 112.4, 113.0, 115.5]}, {"atom": "In28", "bonds_angstrom": {"O120": 2.099, "O180": 2.102, "O134": 2.173, "O76": 2.241, "O233": 2.26, "O204": 2.276}}, {"atom": "In33", "bonds_angstrom": {"O106": 2.061, "O122": 2.084, "O79": 2.119, "H246": 2.14, "O186": 2.203, "O78": 2.271}}, {"atom": "O78", "bonds_angstrom": {"H247": 0.969, "Ga17": 2.133, "In33": 2.271, "In34": 2.311}, "bond_angles_degrees": [88.0, 91.5, 92.9, 96.5, 126.8, 139.6]}], "end": [{"atom": "H246", "bonds_angstrom": {"H247": 0.761}}, {"atom": "H247", "bonds_angstrom": {"H246": 0.761}}, {"atom": "Si144", "bonds_angstrom": {"O195": 1.546, "O243": 1.554, "O184": 1.557}, "bond_angles_degrees": [119.6, 119.9, 120.4]}, {"atom": "In28", "bonds_angstrom": {"O120": 2.097, "O180": 2.132, "O134": 2.155, "O76": 2.186, "O204": 2.267, "O233": 2.287}}, {"atom": "In33", "bonds_angstrom": {"O106": 2.03, "O122": 2.061, "O78": 2.115, "O79": 2.118, "O186": 2.369}}, {"atom": "O78", "bonds_angstrom": {"Ga17": 1.929, "In34": 2.111, "In33": 2.115}, "bond_angles_degrees": [98.1, 123.4, 138.1]}]}, "near_atoms_in_HSE06_angstrom": {"start": {"H247": [-0.16, 0.5, -0.81], "H246": [0.9, -0.52, 0.66], "O78": [0.4, 0.79, -1.55], "Si144": [0.58, 0.44, 1.8], "O184": [-0.84, 1.09, 1.41], "O243": [1.76, 1.52, 1.8], "In33": [2.17, -0.54, -1.06], "O113": [-2.01, -0.94, -1.83], "Ga17": [-1.21, 0.34, -2.87], "O183": [-1.98, 1.68, -1.6], "O195": [0.5, -0.48, 3.09], "In34": [-0.28, 2.98, -1.27], "Zn58": [-3.12, 0.32, -0.7], "O180": [-3.0, -0.3, 1.27], "O106": [1.24, -2.02, -2.16], "O79": [3.5, 0.68, 0.04], "Si151": [-2.32, 0.9, 2.12], "O207": [-0.84, -2.61, 2.33], "Si174": [3.34, 1.17, 1.59], "O186": [3.14, -2.28, -0.11], "Si153": [-0.07, -1.93, 3.58], "Zn44": [1.95, -3.5, -1.19], "O122": [3.14, 0.43, -2.63], "O120": [-3.12, -3.16, -0.8], "In28": [-4.06, -2.02, 0.7], "O76": [-4.87, -0.63, -0.86], "Si157": [4.18, -2.97, 0.94], "O134": [-3.17, -3.76, 1.66], "O204": [5.05, -1.9, 1.95], "O233": [5.44, -3.64, 0.2]}, "top, those over 0.1 Å from the start": {"H247": [0.0, 0.0, 0.0], "H246": [-0.11, -0.53, 0.59], "O78": [0.53, 0.78, -1.6], "Si144": [0.21, 0.77, 1.9], "O184": [-1.12, 1.56, 1.66], "O243": [1.58, 1.38, 1.49], "In33": [2.2, -0.51, -1.29], "Ga17": [-0.99, 0.3, -2.74], "O183": [-1.89, 1.68, -1.51], "O195": [0.2, -0.38, 2.95], "In34": [0.04, 2.82, -1.29], "Zn58": [-3.01, 0.33, -0.7], "O79": [3.5, 0.58, -0.04], "Si151": [-2.6, 1.04, 2.25], "Si174": [3.22, 1.07, 1.47], "Si153": [-0.16, -1.87, 3.54], "O122": [3.3, 0.44, -2.73], "O120": [-3.01, -3.13, -0.7], "O134": [-3.31, -3.67, 1.78], "O204": [5.02, -1.79, 1.9], "O233": [5.44, -3.55, 0.13]}, "end, those over 0.1 Å from the start": {"H247": [-0.06, -0.52, 0.2], "H246": [0.17, -1.04, 0.71], "O78": [0.54, 0.88, -1.76], "Si144": [0.3, 0.82, 2.11], "O184": [-1.05, 1.43, 1.62], "O243": [1.64, 1.44, 1.64], "In33": [2.12, -0.43, -1.26], "Ga17": [-1.01, 0.33, -2.76], "O183": [-1.95, 1.7, -1.5], "O195": [0.3, -0.37, 3.11], "In34": [-0.08, 2.85, -1.3], "Si151": [-2.56, 1.0, 2.22], "Si174": [3.26, 1.04, 1.55], "O122": [3.28, 0.47, -2.7], "O134": [-3.23, -3.67, 1.68]}}, "run_times": ["r²SCAN relaxation in our DFT code (245 atoms): 64 s on 16 vCPUs (AMD EPYC).", "r²SCAN single point with a search for lower states in our DFT code, 4 runs (245 to 246 atoms): 119 to 545 s each on 16 vCPUs (AMD EPYC, Intel Xeon).", "sketches of the reaction's routes from a model of springs: 5 s on 2 vCPUs (AMD EPYC).", "searches for saddles and their ends with a learned potential, and not DFT (246 atoms): 70 s on one shared H100.", "r²SCAN single point in our DFT code, 4 runs (246 atoms): 53 to 68 s each on 16 vCPUs (AMD EPYC).", "r²SCAN relaxation of a reaction's end in our DFT code, 2 runs (246 atoms): 265 to 350 s each on 16 vCPUs (AMD EPYC, Intel Xeon).", "r²SCAN elastic band in our DFT code (246 atoms): 1,321 s on 16 vCPUs (AMD EPYC).", "HSE06 relaxation in our DFT code (245 atoms): 499 s on 16 vCPUs (AMD EPYC).", "HSE06 single point with a search for lower states in our DFT code, 4 runs (245 to 246 atoms): 36 to 44 s each on one H200.", "HSE06 relaxation of a reaction's end in our DFT code, 2 runs (246 atoms): 18 to 26 s each on one H200.", "HSE06 elastic band in our DFT code (246 atoms): 135 s on one H200.", "HISS single point with a search for lower states in our DFT code, 4 runs (245 to 246 atoms): 59 to 74 s each on one H200.", "r²SCAN displacements of hydrogen in our DFT code, 3 runs (246 atoms): 388 to 484 s each on 16 vCPUs (AMD EPYC, Intel Xeon)."]}